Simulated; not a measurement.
{"formula": "Sr2Co2O5", "space_group": "Ima2", "property": "the elastic constants, and the bulk, shear and Young's moduli", "method": {"name": "small strains, starting from the crystal as relaxed in AM05", "program": "VASP 6.6.1", "run_in": "AM05", "as_run": ["VASP strained the relaxed crystal, in AM05."], "in_general": "The cell is strained slightly along each independent direction, its atoms are relaxed, and the elastic constants are read from the stresses, in the ground state's own method and magnetic order. The moduli are Hill's means for a dense polycrystal at 0 K. They say how a perfect crystal gives at first, and nothing of when it yields or breaks. Our DFT code, VASP or ABINIT gives the forces and stresses, and our own scripts fit the constants to them. Outside our DFT code they also relax the atoms, and they correct VASP's stress for its cutoff.", "caveats": ["The ground state's runs didn't search the filling of the open d or f shell, so a state of lower energy, perhaps with a gap, may have been missed."]}, "notes": ["VASP strained the relaxed crystal, in AM05."], "structure": {"cell": {"a": 15.891, "b": 5.381, "c": 5.345}, "sites": [["Sr", "8c", 0.1093, 0.0078, 0], ["Co", "4a", 0, 0, 0.5008], ["Co", "4b", 0.25, 0.5724, 0.0382], ["O", "4b", 0.25, 0.6343, 0.3672], ["O", "8c", 0.0031, 0.7491, 0.251], ["O", "8c", 0.1426, 0.0256, 0.4891]], "relaxed_in": "AM05", "starting_structure": "a measured one from the Crystallography Open Database"}, "values": {"bulk_modulus_in_GPa": null, "shear_modulus_in_GPa": null, "Young's_modulus_in_GPa": null}, "notes_on_the_results": {"notes": ["Stiffness: no result. A strained cell's calculation didn't finish."]}, "run_times": {"this_calculation": ["The learned potential PET-OMat, finite-difference Hessian to precondition DFT's relaxation (18 atoms): 14 s on 4 vCPUs (Intel Xeon).", "VASP, AM05 relaxation in a fixed cell for the elastic constants, unfinished (18 atoms, 11×11×11 k-mesh, spin-polarised): 10 h on 32 vCPUs (AMD EPYC).", "Together these used 320 vCPU-hours."]}}